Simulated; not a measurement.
{"formula": "CaAgMgF6", "space_group": "P4_2nm", "property": "band gap and magnetic moments under pressure", "method": {"name": "r²SCAN, from cells of slightly less and more volume with the shape and atoms relaxed, at 0 K", "program": "dft", "known_error": "In our tests of r²SCAN on nine mostly stiff crystals without moments, the gap's dE/d ln V was on average 1.0 eV from the measured one and its dE/dP 7 meV per GPa, though a soft crystal's error per GPa can be many times that, and those tests say nothing of a magnet's slopes."}, "notes": ["The remaining notes are on the crystal's structure and ground state.", "r²SCAN can choose the wrong magnetic order, or give one to a crystal that really has none."], "caution": "Some of these results are doubtful; see the notes after them.", "values": {"gap_slope_with_pressure_meV_per_GPa": null, "gap_slope_with_log_volume_eV": null, "least_direct_gap_slope_with_log_volume_eV": null, "log_moment_slope_with_log_volume": null, "hydrostatic_bulk_modulus_GPa": null}, "structure": {"cell": {"a": 4.888, "c": 10.283}, "sites": [["Ag", "2a", 0, 0, 0], ["Ca", "2a", 0, 0, 0.3279], ["Mg", "2a", 0, 0, 0.6662], ["F", "4c", 0.185, 0.185, 0.8129], ["F", "4c", 0.1958, 0.1958, 0.5108], ["F", "4c", 0.2173, 0.2173, 0.1653]], "relaxed_in": "r²SCAN", "starting_structure": "a calculated one from the Alexandria database"}, "ground_state": {"method": "r²SCAN", "program": "dft", "energy_above_hull_meV_per_atom": 86, "band_gap_eV": 0.77, "magnetic_order": "antiferromagnetic"}, "notes_on_the_results": {"notes": ["Under pressure the cell has a strain that costs next to nothing, so no slope is given.", "Its elastic constants didn't settle whether the structure is mechanically stable, and these results are for it with its symmetry kept.", "The remaining notes are on the crystal's structure and ground state.", "Without a U, the gap in r²SCAN of a compound with moments on an open d shell can be several times too narrow."]}, "run_times": {"this_property": ["r²SCAN relaxation in a fixed cell, 5 runs (36 atoms, 84 k-points, spin-polarised): from 2.1 min (3 steps) to 4.1 min (9 steps) on 16 vCPUs (Intel Xeon), summing to 14 min."]}}